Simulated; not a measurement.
{"formula": "Ta2O3(TeO3)2", "space_group": "P2_1/c", "property": "relaxed structure and formation energy", "method": {"name": "r²SCAN", "program": "our DFT code", "known_error": "On oxides and halides in our tests, it missed measured formation enthalpies by 0.07 eV per atom and volumes by 1% on average. Its competing phases and elements may have used any of our builds. Put on one zero, their energies agreed within 0.13 meV per atom in nine of ten, but about one magnetic run in fifty ended in another state."}, "notes": ["A learned potential took the relaxation's first steps, and DFT finished it. No distortion of lower symmetry was looked for, except any that an order of spins or orbitals brings, so the crystal may be unstable against one.", "The values with spin–orbit coupling rest on a further run, with no atom moved. All the others leave it out. In our tests on six compounds, our DFT code and VASP differed by 0.01 eV per atom on average in the coupling's effect on the formation energy.", "The hull is built from a list of measured and predicted phases of these elements, in the same method. Most of those were relaxed by a learned potential and then loosely by DFT, which in a few left the potential's cell as it was.", "In our tests the cohesive energies of 22 transition metals missed by 0.4 eV per atom on average, and a compound carries its elements' errors in proportion.", "A label such as Ta1 counts that element's sites, in the structure's order.", "The formation energy is relative to bcc Ta, trigonal Te and O₂ molecules.", "In a wide-gap oxide of Ti, V, Nb, Ta, Mo or W, the gap in r²SCAN is typically 0 to 15% below the measured edge of absorption, by our tests."], "structure": {"cell": {"a": 7.155, "b": 7.557, "c": 14.731, "beta": 102.78}, "sites": [["Ta", "4e", 0.0538, 0.2011, 0.9329], ["Ta", "4e", 0.3671, 0.0042, 0.5986], ["Te", "4e", 0.1292, 0.6367, 0.8162], ["Te", "4e", 0.461, 0.064, 0.8338], ["O", "2a", 0, 0, 0], ["O", "2d", 0.5, 0, 0.5], ["O", "4e", 0.0946, 0.5923, 0.6886], ["O", "4e", 0.1142, 0.0977, 0.3531], ["O", "4e", 0.1751, 0.6705, 0.0526], ["O", "4e", 0.2076, 0.196, 0.5439], ["O", "4e", 0.2771, 0.0487, 0.7202], ["O", "4e", 0.2845, 0.065, 0.9104], ["O", "4e", 0.3986, 0.657, 0.8327], ["O", "4e", 0.4803, 0.1914, 0.3284]], "relaxed_in": "r²SCAN", "before_relaxation": {"source": "a measured one from the Crystallography Open Database", "space_group": "P2_1/c", "cell": {"a": 7.096, "b": 7.486, "c": 14.614, "beta": 103.01}, "sites": [["Ta", "4e", 0.0561, 0.2019, 0.9336], ["Ta", "4e", 0.3687, 0.0035, 0.5994], ["Te", "4e", 0.1267, 0.64, 0.8162], ["Te", "4e", 0.4637, 0.0613, 0.8356], ["O", "2a", 0, 0, 0], ["O", "2d", 0.5, 0, 0.5], ["O", "4e", 0.092, 0.5891, 0.6884], ["O", "4e", 0.1143, 0.0935, 0.3546], ["O", "4e", 0.1767, 0.6742, 0.0517], ["O", "4e", 0.2092, 0.1986, 0.5469], ["O", "4e", 0.2801, 0.0424, 0.723], ["O", "4e", 0.2877, 0.0656, 0.9126], ["O", "4e", 0.3975, 0.6606, 0.833], ["O", "4e", 0.4755, 0.1938, 0.3275]]}}, "values": {"formation_energy_eV_per_atom": -2.175, "energy_above_hull_meV_per_atom": 0, "cohesive_energy_eV_per_atom": 5.71, "band_gap_eV": 3.77, "gap_is_direct": true, "least_direct_gap_eV": 3.77, "density_g_per_cm3": 6.51, "volume_Å3_per_atom": 14.94, "magnetic_order": "none", "formation_energy_with_spin_orbit_eV_per_atom": -2.164, "band_gap_with_spin_orbit_eV": 3.67, "least_direct_gap_with_spin_orbit_eV": 3.68, "dimensions_of_bonding": 3, "is_polar": false, "nearest_neighbours_Å": {"Te–O": 1.86, "Ta–O": 1.9}, "neighbours": {"Ta1 and Ta2": "6 O at 1.90 to 2.10 Å [TaO₆ octahedron, uneven bonds, angles 82 to 99°]", "Te1 and Te2": "3 O at 1.86 to 1.89 Å [TeO₃ trigonal pyramid]", "O1 and O2": "2 Ta at 1.90 Å (180° apart)", "O3, O4, O7, O8, O9 and O10": "1 Te at 1.86 to 1.89 Å and 1 Ta at 2.00 to 2.10 Å (Te–O–Ta 119 to 156°)", "O5 and O6": "2 Ta at 1.91 to 1.96 Å (147 to 149° apart)"}, "shortest_distances_of_other_pairs_Å": {"Ta–Ta": 3.68}, "lowest_mixture_of_other_formulas": [{"formula": "Ta2Te4O13", "space_group": "P-1", "share_of_atoms": 0.585, "formation_energy_eV_per_atom": -1.824, "structure_is_by_analogy": true}, {"formula": "Ta6O13(TeO3)2", "space_group": "P6_3/m", "share_of_atoms": 0.415, "formation_energy_eV_per_atom": -2.65, "structure_is_by_analogy": true}], "energy_above_that_mixture_meV_per_atom": -7}, "measured": ["Measured at an unlisted temperature: a = 7.096 Å, b = 7.486 Å, c = 14.614 Å and β = 103.01° (Martínez-Carrera et al., Materials Research Bulletin 22, 1405, 1987; COD 1530356). The relaxed volume is 2.7% larger. In the measured cell, the relaxed fractional coordinates put every atom within 0.07 Å of its measured place.", "Measured: volume 14.55 Å³/atom (diffraction)."], "notes_on_the_results": {"notes": ["Through its 6 O, each Ta shares corners with 3 Ta (Ta–O–Ta 147 to 180°) and 3 Te. Through its 3 O, each Te shares corners with 3 Ta.", "Learned potentials relaxed some other structures of this formula and put them higher, and DFT didn't calculate them. The nearest is in space group Fdd2, and is estimated to lie about 90 meV per atom higher.", "The relaxed crystal is itself among the listed phases, one from the Materials Project, and the Materials Project or the COD lists a sample in its space group.", "No moments survive from a start with parallel spins.", "The band gap is direct, at a point near k = (0.5, 0.41, 0). The valence bands are as high at the zone-boundary point k = (0.5, 0.5, −0.5), to within 0.01 eV. Here k is in the reciprocal axes of the conventional cell."]}, "run_times": {"relaxation_and_ground_state": ["The learned potential PET-MAD, first guess at the structure, which DFT may not use (52 atoms): 21 s on 4 vCPUs (AMD EPYC).", "Our DFT code, r²SCAN single point (52 atoms, 18 k-points, spin-polarised): 2.0 min on 4 vCPUs (Intel Xeon Platinum 8488C).", "Our DFT code, r²SCAN single point (52 atoms, 48 k-points): 3 s on one H100 GPU.", "Our DFT code, r²SCAN single point (52 atoms, 12 k-points): 12 s on 16 vCPUs (AMD EPYC).", "Our DFT code, r²SCAN relaxation (52 atoms, 18 k-points, 6 steps): 4 s on one H100 GPU.", "Our DFT code, r²SCAN single point with band energies, 3 runs (52 atoms, 18 k-points): from 34 s (bands at 38 k-points) to 42 s (bands at 60 k-points) on 16 vCPUs (AMD EPYC), summing to 1.9 min.", "Our DFT code, r²SCAN+SOC single point with band energies (52 atoms, 12 k-points, bands at 14 k-points): 61 s on 16 vCPUs (AMD EPYC).", "Together these used 59 vCPU-minutes and 7 s of an H100."]}}